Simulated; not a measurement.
{"material": "amorphous Sb₅₇In₁₁Te₁₈Se₁₄", "family": "selector and phase-change alloys", "design": {"base": "Sb", "second": "In", "second_percent": 11, "third": "Se", "third_percent": 14, "fourth": "Te", "fourth_percent": 18}, "nominal_atomic_percent": {"In": 11.0, "Sb": 57.0, "Se": 14.0, "Te": 18.0}, "method": "A learned potential (a NEP) cooled 6 melts of about 100 atoms (starting temperature 1200 K) at 0.7 to 6.3 K/ps, under 0.3 GPa, and another, PET-MAD, annealed them. r²SCAN+rVV10 then relaxed each glass's atoms and volume at 0 K. The melts were cooled under a load, which was chosen to bring six trial glasses near their measured densities. So fast a quench leaves more disorder than a real glass has, and the composition may really crystallise or unmix. The cells were relaxed in r²SCAN+rVV10 at one k-point, without spin, first by VASP and then more tightly by our DFT code, which moved a cell's atoms by up to 0.51 Å. The density, the neighbours, the spectrum and HSE06's levels are our DFT code's, of the cells as it left them. The moduli, the formation energy and any dielectric constant are VASP's, of the cells as VASP had left them. A cell counts as relaxed if no force is over 0.15 eV/Å. A learned potential proposes how the ions follow a strain or a field, and directions in which it slides are pinned. That can leave one cell's modulus a fifth too high. The moduli are Voigt's averages, an upper bound. Neighbours are counted within 0.4 Å of the sum of their covalent radii but not across four-membered rings, and their means are over the atoms. The mean bond length averages each kind of bond's median. The formation energy is from the elements' crystals and molecules, whose runs had their own cutoff and k-meshes, with no correction. The electrons' responses are plain r²SCAN's. The spectrum is our DFT code's, of independent electrons on a 2×2×2 mesh, with the empty bands raised by HSE06's shift. Tauc's line is fitted where α is 100,000 to 400,000 per cm. The index is at 1550 nm, from that spectrum alone. The index leaves out the defects' absorption, below the Tauc gap or under 0.25 eV in r²SCAN. A nearly gapless cell's index can be a fifth from the others'. In plain r²SCAN the mean gap of the cells is 0.34 eV at Γ, but 0.08 eV on the spectrum's mesh, so a gap at Γ can overstate a cell's band gap.", "check_against_measurements": {"summary": "Against measurements on chalcogenide films and glasses, this method's mean error, and its root-mean-square error in a change, were: density 3% low and 4% (32 cases, and 1 with no value); Young's modulus 14% low and 20% (32 cases); index 7% high and 11% (18 cases); dielectric constant κ 4% high and 24% (8 cases, and 2 with no value); Tauc gap 22% low and 29% (27 cases). Over amorphous materials of all sorts, they were 1% high and 2% for 50 bond lengths, and 1% high and 13% for 53 coordination numbers. Between like materials the Tauc gap did no better than predicting no change. There were too few cases to judge dielectric constant κ. No formation energy or thermal conductivity was compared. The check didn't have our DFT code's relaxation, spectra and levels, so the errors with those are untested.", "properties": {"density": {"bar": "met", "least_change_taken_as_resolved": "10%"}, "Young's modulus": {"bar": "missed, with an error in a change of 20%, against a bar of 13% and 44% for predicting no change", "least_change_taken_as_resolved": "22%"}, "refractive index": {"bar": "missed, with an error in a change of 11%, against a bar of 3.5% and 22% for predicting no change", "least_change_taken_as_resolved": "13%"}, "mean bond length": {"bar": "missed, with an error in a change of 2.7% among films, against a bar of 2% and 22% for predicting no change", "least_change_taken_as_resolved": "4%"}, "mean coordination number": {"bar": "missed, with an error in a change of 13% (15% among films), against a bar of 10% and 69% for predicting no change", "least_change_taken_as_resolved": "17%"}}, "failed": {"Tauc gap, between like materials": "an error in a change of 29%, against a bar of 9% and 24% for predicting no change"}}, "density_g_per_cm3": {"mean": 6.062, "standard_error": 0.029, "cells": 6}, "youngs_modulus_gpa": null, "refractive_index": {"mean": 5.523, "standard_error": 0.115, "cells": 6}, "mean_coordination": {"mean": 3.097, "standard_error": 0.052, "cells": 6}, "mean_bond_length_angstrom": {"mean": 2.86, "standard_error": 0.007, "cells": 6}, "formation_energy_ev_per_atom": {"mean": -0.047, "standard_error": 0.004, "cells": 6}, "reuss_lower_bound_on_youngs_modulus_gpa": null, "neighbours": {"In": {"In": {"number": 0.061, "median_distance_angstrom": 2.941}, "Sb": {"number": 1.106, "median_distance_angstrom": 2.919}, "Se": {"number": 1.561, "median_distance_angstrom": 2.721}, "Te": {"number": 1.394, "median_distance_angstrom": 2.915}}, "Sb": {"In": {"number": 0.213, "median_distance_angstrom": 2.919}, "Sb": {"number": 2.205, "median_distance_angstrom": 2.918}, "Se": {"number": 0.319, "median_distance_angstrom": 2.65}, "Te": {"number": 0.503, "median_distance_angstrom": 2.894}}, "Se": {"In": {"number": 1.226, "median_distance_angstrom": 2.721}, "Sb": {"number": 1.298, "median_distance_angstrom": 2.65}}, "Te": {"In": {"number": 0.852, "median_distance_angstrom": 2.915}, "Sb": {"number": 1.593, "median_distance_angstrom": 2.894}}}, "each_cells_hse06_gap_between_levels_at_gamma_ev": [0.445, 0.51, 0.395, 0.365, 0.458, 0.633], "hse06_shift_of_the_spectrum_ev": 0.186, "each_cells_refractive_index": [5.82, 4.958, 5.534, 5.579, 5.596, 5.661], "notes_on_the_results": {"why_null": "Values of youngs_modulus_gpa and reuss_lower_bound_on_youngs_modulus_gpa that aren't known to be sound are left out.", "remarks": ["5 of the 6 melts showed Bragg peaks at first, and ended amorphous only when cooled again, faster.", "Cell 1 gave no response to a field. The electrons didn't reach self-consistency.", "Cell 2 gave no response to a field. As VASP had left it, its ε∞ was very uneven or far too large, as a level in the gap can make it, and is left out.", "Cell 3 gave no response to a field. As VASP had left it, its gap in r²SCAN is under 0.25 eV, which is too narrow for a finite field.", "Cell 4 gave no response to a field. As VASP had left it, its gap in r²SCAN is under 0.25 eV, which is too narrow for a finite field.", "HSE06's highest filled and lowest empty levels at Γ may be a defect's.", "HSE06's shift is how much further apart it puts the six levels on each side of the gap, on average, than r²SCAN does.", "No Tauc gap is given, since the fitted line ends below the cells' lowest transitions.", "The cells that have a spectrum have a mean density of 6.062 g/cm³.", "These cells' mean spectrum absorbs at the index's wavelength (α is about 100,000 cm⁻¹), so that figure is the real part."]}, "run_times": ["melt and quench on a learned NEP in LAMMPS, and an anneal on PET-MAD-S 1.6, 6 runs (100 atoms): 840 to 1,375 s each on 4 vCPUs (AMD EPYC).", "r²SCAN+rVV10 relaxation in our DFT code, 6 runs (100 atoms): 105 to 167 s each on 8 vCPUs (AMD EPYC).", "r²SCAN optical spectrum and HSE06 levels in our DFT code, 6 runs (100 atoms): 129 to 214 s each on 16 vCPUs (AMD EPYC, Intel Xeon)."]}